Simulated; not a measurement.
{"formula": "FePd2O6", "space_group": "P-31m", "property": "band gap", "method": {"name": "HSE06, without phonons or spin–orbit coupling", "program": "dft", "known_error": "In our tests on 44 magnetic insulators of 3d metals, HSE06 missed the measured gap, mostly an edge of absorption, by 0.7 eV on average, and was usually too wide."}, "notes": ["Whether the gap is direct is judged in the zone of the magnetic cell, which is twice as large as the crystal's primitive cell and folds its bands.", "HSE06 can hold up moments and open a false gap in a compound that is really a metal, as many with one d electron or a mixed valence are.", "The remaining notes are on the crystal's structure and ground state.", "r²SCAN+rVV10 can choose the wrong magnetic order, or give one to a crystal that really has none."], "caution": "The crystal's structure or ground state is in some doubt; see the notes after the results.", "structure": {"cell": {"a": 5.211, "c": 4.246}, "sites": [["Fe", "1a", 0, 0, 0], ["Pd", "2c", "1/3", "2/3", 0], ["O", "6k", 0.3254, 0, 0.2256]], "relaxed_in": "r²SCAN+rVV10", "starting_structure": "a calculated one from the Alexandria database"}, "values": {"band_gap_eV": 1.32, "gap_type": "indirect", "least_direct_gap_eV": 1.56}, "ground_state": {"method": "r²SCAN+rVV10", "program": "dft", "energy_above_hull_meV_per_atom": 122, "band_gap_eV": 0.23, "magnetic_order": "antiferromagnetic"}, "notes_on_the_results": {"notes": ["HSE06's result is from a start with the d or f orbitals filled another way.", "From the usual start a spin shrank or turned over, and the run ended 31 meV per atom higher, with no atom moved.", "The remaining notes are on the crystal's structure and ground state.", "In its magnetic order, a distortion strains the crystal by up to 1.8% and shifts atoms by up to 0.07 Å, which is averaged out in the structure that is given."]}, "run_times": {"this_property": ["HSE06 single point with band energies, 2 runs (18 atoms, 36 k-points, bands at 7 k-points, spin-polarised): 30 s each on 16 vCPUs (AMD EPYC).", "PBEsol+U single point, 6 runs (18 atoms, 18 k-points, spin-polarised): 8 to 12 s each on 4 vCPUs (AMD EPYC), summing to 63 s.", "PBEsol+U search for the lowest filling of the orbitals (18 atoms, 18 k-points, spin-polarised, light settings): 26 s on 4 vCPUs (AMD EPYC).", "Together these used 22 vCPU-minutes."]}}